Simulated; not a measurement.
{"fragment": "CH3CH2CH2", "formula": "C3H7", "face": "Rh(111)", "about": "Part of a network of reactions for the thermal atomic layer deposition of Rh on itself. The slab was cut from the crystal at rev-vdW-DF2's lattice (a = 3.811 Å), and is 6.6 Å thick, with its lowest 50% of atoms held. In rev-vdW-DF2's tests of this slab with Cl, CO and an adatom, a finer k-mesh than the energies' moved an energy of adsorption by up to 0.01 eV (0.6%), a wider cell (where the site was the same) by 0.04 eV (2.1%), and more held layers by 0.06 eV (3.0%), where the percentages are of those energies' mean size. The clean slab has no moment in rev-vdW-DF2, but r²SCAN+rVV10 has a magnetic state that is 3 meV an atom lower, which isn't used.", "method": "Plane-wave PAW DFT. rev-vdW-DF2 made the structures and vibrations, from starts that learned potentials proposed, and r²SCAN+rVV10, optB88-vdW and RPBE are single points on those structures. optB88-vdW is close kin to rev-vdW-DF2, so their agreement shows little, and RPBE has no dispersion, so it binds large fragments too weakly. A star marks what is adsorbed. Each fragment is alone in its cell on a clean face, where a film that grows is crowded and rough. Energies are electronic, with no zero-point energy unless they say so. The slab is Rh64, with its lowest 32 atoms held, in a cell of 1.01 nm² by 25 Å, with a dipole correction. Its k-mesh is 2×2 shifted for structures and 3×3 shifted for energies, which are extrapolated from a Gaussian smearing of 0.2 eV. Each energy had a search for lower electronic states. rev-vdW-DF2's also tested for a magnet, and the other methods have spin only where it found one. Free molecules and solids were relaxed in rev-vdW-DF2 too, in cells and meshes of their own, and each method has one cutoff for them and the slab. Atoms count as bonded within 1.22 times the sum of their covalent radii plus 0.1 Å, and hollows of different stacking aren't told apart. Wavenumbers are with the slab held still, so by the reduced mass the stretch of a bond to one of its atoms is too low, by up to about half where that atom is much the lighter.", "search": "The learned potential PET-MAD relaxed 112 starts, which were made by docking it at random sites. It then tried 64 changes to the lowest. Another learned potential relaxed 144 more starts. DFT relaxed 5 of the proposed structures.", "known_errors": ["Against 9 binding energies of H, O and small molecules on Ru, Rh and Ir, derived from measurements, the mean absolute error was 0.33 eV (29% of the mean size) in rev-vdW-DF2, 0.49 (43%) in r²SCAN+rVV10, 0.33 (29%) in optB88-vdW and 0.29 (25%) in RPBE. In rev-vdW-DF2, all of them were too strong. RPBE's error is mostly that of NH₃ and two alkanes, which it binds too weakly or not at all. In rev-vdW-DF2, 7 differences between them of over 0.2 eV (0.61 on average) were 25% off, and 100% had the right sign. So rev-vdW-DF2 missed our pass mark (0.2 eV and 25%, with differences under 50% off and 85% right in sign). Trends between faces are barely tested. No measured case had a halogen, a precursor or a large ligand, or was on Mo or a compound.", "A random 75 early fragments were searched again, about three times as hard and from another seed. In rev-vdW-DF2 that found a state over 0.1 eV lower (3% of a mean formation energy) in 6 of them, by at most 0.8 eV. The larger ones among them had had about 50 to 65 starts on PET-MAD, where later ones have 112."], "formation_energy_eV": {"reaction": "3 CH4(g) → CH3CH2CH2* + 2.5 H2(g)", "rev-vdW-DF2": 1.5, "r²SCAN+rVV10": 1.5, "optB88-vdW": 1.52, "RPBE": 2.77, "range": "1.27 eV, 70% of their mean size (0.02 eV without RPBE)", "signs": "agree"}, "in_rev-vdW-DF2": {"bonded": "C to 2 Rh; H to 1 Rh", "bonds_to_the_slab_Å": {"C1–Rh(s)": [2.12, 2.4], "H2–Rh(s)": [1.89]}, "own_bonds_Å": {"C1–H2": 1.16, "C1–C4": 1.52, "C4–C7": 1.52}, "bader_charge_e": -0.1, "bader_charges_e": {"C1": -0.19, "C4": 0.04, "C7": 0.02}, "work_function_eV": {"clean": 5.43, "with_it": 4.74}, "d_band_centre_of_the_bonded_atoms_when_clean_eV": -1.77, "largest_move_of_a_slab_atom_Å": 0.11, "wavenumbers_cm-1": "59 71 136 143 188 259 383 402 563 720 862 923 1007 1037 1106 1171 1209 1271 1352 1379 1399 1419 1429 2287 2548 2853 2898 2911 2967 3015", "poses_and_their_eV_above_it_on_the_structures_mesh": [["C to 2 Rh; H to 1 Rh", 0.0], ["C to 2 Rh; H to 1 Rh (×2)", 0.01], ["C to 1 Rh", 0.02]], "structure_Å": "C1 0.00 0.00 1.89; H2 1.13 0.29 1.90; H3 -0.43 0.86 2.44; C4 -0.13 -1.30 2.68; H5 0.62 -1.30 3.49; H6 0.18 -2.20 2.07; C7 -1.52 -1.55 3.24; H8 -1.84 -0.72 3.89; H9 -1.55 -2.48 3.83; H10 -2.27 -1.63 2.43; Rh(s) -1.13 0.17 0.11; Rh(s) 1.53 0.19 0.06"}, "run_times": ["a search for a fragment's poses with the learned potential PET-MAD (74 atoms): 439 s on 16 vCPUs (AMD EPYC).", "relaxations with a learned potential, and not DFT (74 atoms): 15 s on one shared H100.", "rev-vdW-DF2 relaxation of a slab, 6 runs (64 to 74 atoms): 27 to 347 s each on 16 vCPUs (AMD EPYC).", "rev-vdW-DF2 single point on a slab, with a search for lower electronic states, 3 runs (64 to 74 atoms): 18 to 451 s each on 16 vCPUs (AMD EPYC).", "r²SCAN+rVV10 single point on a slab, with a search for lower electronic states, 2 runs (64 to 74 atoms): 101 to 157 s each on 16 vCPUs (AMD EPYC).", "optB88-vdW single point on a slab, with a search for lower electronic states, 2 runs (64 to 74 atoms): 40 to 86 s each on 16 vCPUs (AMD EPYC).", "RPBE single point on a slab, with a search for lower electronic states, 2 runs (64 to 74 atoms): 29 to 53 s each on 16 vCPUs (AMD EPYC).", "rev-vdW-DF2 force constants of an adsorbate by finite differences in the DFT code, 2 runs (74 atoms): 421 to 624 s each on 16 vCPUs (AMD EPYC)."]}